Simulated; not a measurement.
{"formula": "Fe2TiCl8", "space_group": "C2/m", "property": "effective masses", "method": {"name": "r²SCAN+U+rVV10 without spin–orbit coupling or phonons, as the bare bands' conductivity masses, averaged over each edge's carriers at 300 K", "program": "The DFT code and BoltzTraP2 26.3.1"}, "notes": ["A carrier's mass is the harmonic mean over directions.", "The distance to the next band is the least at one k-point, among the states within 0.1 eV of the edge.", "The moments are held in their order, which a real crystal may have lost at 300 K. Another order, even of nearly the same energy, can halve or double a heavy mass.", "Values are capped at 50 mₑ. A heavier mass is only rough, and the interpolation's noise can make it far too light.", "These masses can depend strongly on the U, and with the same U two codes differed by a quarter in one of our tests. Real carriers in such a crystal may hop as small polarons, which are left out.", "The remaining notes are on the crystal's structure and ground state.", "In our tests on five chlorides and bromides, the gap in r²SCAN with a U was up to 1.5 eV too narrow.", "r²SCAN+U+rVV10 can choose the wrong magnetic order, or give one to a crystal that really has none."], "caution": "Some of these results are doubtful; see the notes after them.", "structure": {"cell": {"a": 13.237, "b": 6.988, "c": 5.959, "beta": 89.22}, "sites": [["Fe", "4i", 0.1682, 0, 0.5864], ["Ti", "2a", 0, 0, 0], ["Cl", "4i", 0.156, 0, 0.1948], ["Cl", "4i", 0.3258, 0, 0.689], ["Cl", "8j", 0.0653, 0.2393, 0.7612]], "relaxed_in": "r²SCAN+U+rVV10 (U = 2.5 eV on Fe and 1.4 eV on Ti)", "starting_structure": "a calculated one from the Alexandria database"}, "values": {"electron_mass_mₑ": 8.8, "electron_masses_by_direction_mₑ": {"along c": 3.4, "along b": 27, "along a": "over 50"}, "electron_density_of_states_mass_mₑ": 8.8, "effective_density_of_conduction_states_at_300_K_per_cm3": 6.6e+20, "distance_to_the_next_conduction_band_of_its_spin_eV": 0.0, "hole_mass_mₑ": 14, "hole_masses_by_direction_mₑ": {"along b": 8.8, "along c": 9.7, "along a": "over 50"}, "hole_density_of_states_mass_mₑ": 12, "effective_density_of_valence_states_at_300_K_per_cm3": 1e+21, "distance_to_the_next_valence_band_of_its_spin_eV": 0.0}, "ground_state": {"method": "r²SCAN+U+rVV10", "program": "dft", "energy_above_hull_meV_per_atom": 131, "magnetic_order": "antiferromagnetic"}, "notes_on_the_results": {"notes": ["Electrons: 3.43 mₑ along c, 27.0 along b and 87 along a, with a harmonic mean of 8.81. Their density-of-states mass, with all bands and valleys, is 8.84 mₑ. At the edge's own wavevector, the next band of its spin lies 0.03 eV higher. Among the states within 0.1 eV of the edge, that vertical distance falls to zero.", "Holes: 8.80 mₑ along b, 9.73 along c and 470 along a, with a harmonic mean of 13.7. Their density-of-states mass, with all bands and valleys, is 11.9 mₑ. At the edge's own wavevector, the next band of its spin lies 0.02 eV lower. Among the states within 0.1 eV of the edge, that vertical distance falls to zero.", "The magnetic cell is twice as large as the crystal's primitive cell. That folds the bands, so the next band can be the same one, brought from another wavevector.", "The remaining notes are on the crystal's structure and ground state.", "The crystal's relaxation moved far from the starting structure."], "on_the_method": {"known_error": "We have no test on magnets or on bands as narrow as its electrons' and holes', whose masses depend strongly on the functional and the U, and whose real carriers often hop as small polarons."}}, "run_times": {"this_property": ["r²SCAN+U+rVV10 single point with band energies, 6 runs (22 atoms, 80 k-points, spin-polarised): from 35 s (bands at 1 k-point) to 2.2 min (bands at 320 k-points) on 16 vCPUs (Intel Xeon), summing to 8.0 min.", "BoltzTraP2, band interpolation and Boltzmann transport (22 atoms, 16 bands, 229 irreducible k-points): 6 s on 4 vCPUs (Intel Xeon).", "Together these used 2.1 vCPU-hours."]}}